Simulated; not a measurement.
{"formula": "Sc2Cu2Sn", "space_group": "P4/mbm", "property": "plasma frequency and Fermi velocity", "method": {"name": "r²SCAN", "program": "The DFT code and BoltzTraP2 26.3.1", "known_error": "In our tests on 28 metals, its plasma frequencies missed the measured ones by 13% in the median and were mostly too high, most of all in the magnets Fe and FeSn, at 1.7 and 2.6 times the measured."}, "notes": ["BoltzTraP2 interpolated the bands from 285 irreducible k-points. The sums over the Fermi surface are at 300 K, without spin–orbit coupling. The plasma frequency is Drude's, unscreened. All electrons are taken to have one mean free path λ, which isn't calculated. Correlations that make electrons heavier are left out."], "values": {"plasma_frequency_eV": 3.91, "rms_fermi_velocity_1e5_m_per_s": 5.14, "resistivity_times_mean_free_path_1e-16_ohm_m2": 17.8, "lowest_plasma_frequency_eV": 2.38, "highest_plasma_frequency_eV": 5.88, "resistivity_times_mean_free_path_along_best_axis_1e-16_ohm_m2": 7.96, "resistivity_times_mean_free_path_along_worst_axis_1e-16_ohm_m2": 46.3}, "structure": {"cell": {"a": 7.109, "c": 3.53}, "sites": [["Sc", "4g", 0.1671, 0.6671, 0], ["Cu", "4h", 0.3767, 0.8767, 0.5], ["Sn", "2b", 0, 0, 0.5]], "relaxed_in": "r²SCAN", "starting_structure": "a calculated one from the Open Quantum Materials Database"}, "ground_state": {"method": "r²SCAN", "program": "dft", "energy_above_hull_meV_per_atom": 25, "magnetic_order": "none"}, "notes_on_the_results": {"notes": ["The plasma frequency is 2.38 eV in the ab plane and 5.88 along c, with a root mean square of 3.91. On their own k-mesh, these sums have 0.40 states per eV and atom at the Fermi level.", "The resistivity times λ is 46.3 × 10⁻¹⁶ Ω m² in the ab plane and 7.96 along c, with a harmonic mean of 17.8."]}, "run_times": {"this_property": ["r²SCAN single point with band energies (10 atoms, 252 k-points, bands at 54 k-points): 20 s on 4 vCPUs (AMD EPYC).", "r²SCAN single point with band energies, 4 runs (10 atoms, 252 k-points): from 6 s (bands at 130 k-points) to 15 s (bands at 320 k-points) on 16 vCPUs (AMD EPYC), summing to 47 s.", "BoltzTraP2, band interpolation and Boltzmann transport, 3 runs (10 atoms, 8 bands): from 7 s (54 irreducible k-points) to 8 s (130 irreducible k-points) on 4 vCPUs (AMD EPYC), summing to 22 s.", "Together these used 15 vCPU-minutes."]}}